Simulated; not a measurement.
{"formula": "BiPO4", "space_group": "P2_1/c", "property": "point defect", "of": {"defect": "Zr on Bi's site"}, "method": {"name": "HSE06 supercell at one k-point, with the atoms held where r²SCAN left them after a search in PBEsol, and corrected for its size", "program": "VASP 6.6.1, with our DFT code for the band gap and the permittivities, and pydefect 0.10.1 for the correction"}, "notes": ["Charges from +1 to −1 were calculated, in a supercell of 72 atoms whose images lie 9.5 Å apart. There, at one mean-value k-point, away from Γ, VASP relaxed ten defect structures with PBEsol, and then, with r²SCAN, the best at each charge that the defect held. A relaxation stops, often at its first step in the second functional, once it is predicted to gain under 4 meV more in the first or 8 meV in the second, and that gain is counted. One that runs out of steps may have up to 50 meV left. The size correction (after Kumagai and Oba) uses a static permittivity of 21 to 72 by axis.", "Only the nearest neighbours are listed, so longer bonds may be left out.", "In such a compound of Bi, HSE06's gap may be too wide as well as too narrow, and the levels' depths err with it.", "The remaining notes are on the crystal's structure and ground state.", "With spin–orbit coupling a gap in r²SCAN is usually too narrow, so it needn't be nearer the real one than the gap without."], "caution": "Some of these results are doubtful; see the notes after them.", "values": {"host_band_gap_eV": 5.33, "stable_charges": [1, 0], "further_charges_may_be_stable": true, "transition_levels": [{"charges": "+1/0", "above_valence_band_eV": null, "below_conduction_band_eV": null}]}, "structure": {"cell": {"a": 6.486, "b": 6.966, "c": 8.172, "beta": 126.43}, "sites": [["Bi", "4e", 0.1979, 0.1429, 0.2858], ["P", "4e", 0.315, 0.6623, 0.2018], ["O", "4e", 0.1418, 0.6577, 0.6233], ["O", "4e", 0.1814, 0.5067, 0.2393], ["O", "4e", 0.3542, 0.6014, 0.0376], ["O", "4e", 0.4072, 0.2042, 0.1155]], "relaxed_in": "r²SCAN", "starting_structure": "a calculated one from the Materials Project"}, "ground_state": {"method": "r²SCAN", "program": "our DFT code", "energy_above_hull_meV_per_atom": 0, "magnetic_order": "none"}, "notes_on_the_results": {"notes": ["VASP then ran HSE06 on two of the defect's structures and on the perfect cell, with the atoms held. Those are the states that were stable in r²SCAN or might become so, with any other spin that lay lowest in PBEsol but that neither of the two could hold, and the hybrid hasn't tested any other charge. The valence-band top is the perfect cell's highest level, moved by r²SCAN's step from its k-point to the true top, and the gap of 5.3 eV is HSE06's by our DFT code. These values leave out spin–orbit coupling, which narrows the ground state's gap by 0.70 eV.", "As the Fermi level rises through the gap, the defect's charge goes from +1 to 0. (+1/0) isn't settled: at a charge of 0, the study in r²SCAN, with self-interaction taken out, traps its electron, and the hybrid binds it less than that study does, and by under 0.6 eV if at all, on a structure from that study. It isn't known whether the defect can turn negative.", "Counting from the valence-band top, the study from r²SCAN's energies, in the same gap, has (+1/0) at 4.09 eV. That study's energy at a charge of 0 isn't plain r²SCAN's, whose self-interaction tends to spread a carrier. The trapped electron's energy is taken from its orbital, as calculated in the same structure without that carrier. Not all of that study's levels are settled.", "At a charge of +1, it has 8 O at 2.16 to 2.43 Å, where Bi had 8 O at 2.37 to 2.70 Å.", "With self-interaction taken out, the study in r²SCAN traps an electron 1.24 eV from the conduction-band bottom, at a charge of 0. Methods can differ by half an eV or more on such a carrier, even on one structure.", "Where Zr has a partly filled d or f shell, its levels are less sure, since its structures and spins come from semilocal functionals, and a hybrid too can misplace such a shell. At a charge of −1 the extra electrons spread widely from each of the search's usual starting structures that settled in PBEsol, whose conduction band lies too low. So four distorted starting structures were relaxed again at a k-point where that band lies 0.24 eV higher. None gave a settled structure with those electrons localised in the gap. A DX centre isn't ruled out.", "These further numbers aren't settled. A state at a charge of 0 isn't counted, since a carrier is bound less than in r²SCAN with its self-interaction taken out. If it is counted, then by HSE06's own states, at +1 and 0, (+1/0) lies 0.55 eV below the conduction-band bottom.", "No starting structure put a second electron into the first one's distortion, so a state with two may lie lower than any here, which would deepen its level or add one.", "The remaining notes are on the crystal's structure and ground state.", "Without spin–orbit coupling, a wide gap in r²SCAN of an oxide of Bi is typically within about 10% of the measured edge of absorption."], "on_the_method": {"known_error": "Twenty donors' levels were 0.13 eV from measured ones on average, but the eight deeper than 0.1 eV were 0.3 off and the worst 1.2."}}, "run_times": {"this_property": ["Our DFT code, r²SCAN single point (24 atoms, 36 k-points): 11 s on 4 vCPUs (AMD EPYC).", "Our DFT code, HSE06 single point with band energies (24 atoms, 3×3×3 k-mesh, bands at 4 k-points): 81 s on 16 vCPUs (Intel Xeon).", "Our DFT code, r²SCAN single point with band energies (24 atoms, 72 k-points, bands at 4 k-points): 9 s on 16 vCPUs (Intel Xeon).", "Our DFT code, r²SCAN DFPT Γ-point phonons, permittivity and Born charges with their ground state (24 atoms, 36 k-points, further k-points of its own for the field's response): 58 s on 16 vCPUs (AMD EPYC).", "pydefect, finite-size charge corrections, 17 runs: 2 to 4 s each on 4 vCPUs, summing to 44 s.", "Its runs, timed or not, include those on the perfect crystal, and the semilocal search for the defect's structures."]}}